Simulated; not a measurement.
{"formula": "InN", "space_group": "P6_3mc", "property": "barrier to an ion's migration", "of": {"ion": "In", "charge": 3, "mechanism": "vacancy", "path": "the easiest"}, "method": {"name": "r²SCAN in a supercell, on paths from nudged elastic bands in the learned potential PET-MAD", "program": "The DFT code, with UPET 0.3.1 and ASE 3.30 for the paths"}, "notes": ["The barrier is the least energy, above the lowest form of one isolated vacancy, at which the hops that were found join into an endless path. The energy to make the vacancy, its binding to other defects, and zero-point motion are left out.", "The potential's own values and the size corrections come from structures that the learned potential PET-MAD relaxed and DFT didn't. The potential was trained on r²SCAN, and has no notion of charge.", "Each energy has its own size correction, for the strain between the defect and its periodic copies, which the potential finds in a cell of 192 atoms. By a sum over point charges, the charge's interaction with its copies makes the barrier too high by about 1.7 eV divided by the static permittivity, which wasn't calculated.", "Fixed settings of the search for hops, unless a run says otherwise: BFGS relaxes the defect's forms to 0.015 eV/Å or for 150 steps, whichever comes first. A band starts with 5 to 9 images between its ends, and has springs of 1 eV/Å² and the improved tangent. FIRE moves it to 0.3 eV/Å or for 25 steps, and then, with its top image climbing and looser limits for the others, to 0.04 eV/Å or for 80 steps. A band that passes a resting place is split there. A top image that hasn't settled is then moved on its own, by BFGS. A hop is given up if its ends relax to other places, if over 0.12 eV/Å is left on its top image, or if an atom jumps over 2.2 Å between images. In a larger cell BFGS relaxes each form and saddle to 0.01 eV/Å or for 110 steps, with a saddle kept from moving along its band. Any band still running 120 minutes into the search is stopped, and so is any relaxation at 180 minutes.", "Fixed settings of DFT's correction of a hop: it takes up to 10 quasi-Newton steps, which start from the potential's force constants and move no atom over 0.2 Å. They end once the next is predicted to change the energy by under 0.02 eV, or 0.06 after the last that is allowed, and that change is added. A saddle whose first forces reach 0.15 eV/Å (rms) is also tested by a step off it."], "caution": "Some of these results are doubtful; see the notes after them.", "values": {"barrier_eV": 1.61, "path_crosses_the_crystal": "in the ab plane", "hops_calculated_in_DFT": [{"between": "two In sites", "length_Å": 3.55, "direction": "along a", "saddle_above_the_lowest_form_eV": 1.61}, {"between": "two In sites", "length_Å": 3.52, "saddle_above_the_lowest_form_eV": 1.63}], "neighbours_of_the_moving_ion": {"at_the_limiting_saddle": "3 N at 2.02 to 2.30 Å, 2 more N at 2.60 to 2.75 Å and 4 In at 3.01 to 3.48 Å", "nearest_other_atom_there": "N at 3.33 Å", "nearest_N_there_had_they_not_moved": "1.76 to 2.43 Å", "nearest_N_when_it_is_on_its_lattice_site": "4 at 2.16 Å"}, "size_correction_in_the_barrier_eV": 0.03, "by_the_learned_potential_alone": {"barrier_eV": 1.78, "energies_along_the_limiting_hop_without_size_correction_eV": [0.0, 0.47, 1.32, 1.69, 1.73, 1.75, 1.38, 0.51, 0.0], "limiting_hop_bows_by_Å": 0.6}}, "structure": {"cell": {"a": 3.548, "c": 5.722}, "sites": [["In", "2b", "1/3", "2/3", 0], ["N", "2b", "1/3", "2/3", 0.3794]], "relaxed_in": "r²SCAN", "starting_structure": "a measured one from the Crystallography Open Database"}, "ground_state": {"method": "r²SCAN", "program": "dft", "energy_above_hull_meV_per_atom": 0, "magnetic_order": "none"}, "notes_on_the_results": {"notes": ["The supercell has 48 atoms and repeats every 9.1 Å, with the crystal's lattice held. The vacancy is made by removing In³⁺, against a uniform background charge, so no polaron goes with it. The crystal's gap is too narrow to tell whether the vacancy keeps that charge, or passes some of it to the bands.", "On the potential's vacancy and saddle, r²SCAN found forces of 0.36 eV/Å (rms). Relaxing them in r²SCAN moved atoms by up to 0.09 Å. That took 1 step for the vacancy and 1 step for the saddle.", "Joining hops into one network in all three directions takes 1.63 eV, by a calculation that rests partly on structures which only the potential relaxed.", "In the supercell the potential has 1.75 eV for the saddle that limits its own easiest path, and on the same structures, with no atom moved, a second potential, PET-OMat, has 1.54 eV.", "The search follows a limited number of forms and hops, and can miss a lower path. Of 3 candidate hops, 2 were followed to a saddle.", "The remaining notes are on the crystal's structure and ground state.", "In r²SCAN, a gap as narrow as this crystal's is often half the real one, or less."]}, "run_times": {"this_property": ["The learned potential PET-MAD, relaxations and nudged elastic bands for a vacancy's hops (47 atoms, at least 2 paths, minima and saddles relaxed again with 191 atoms): 2.7 min on 16 vCPUs (AMD EPYC).", "The learned potential PET-MAD, finite-difference Hessian to precondition DFT's steps, 3 runs (47 atoms): 27 to 32 s each on 4 vCPUs (AMD EPYC), summing to 88 s.", "r²SCAN single point, 10 runs (47 atoms, 80 k-points, charged cell): 58 s to 3.6 min each on 16 vCPUs, summing to 16 min.", "Together these used 5.1 vCPU-hours."]}}